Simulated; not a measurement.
{"formula": "Dy4GaSbS9", "space_group": "Aea2", "property": "relaxed structure and ground state", "method": {"name": "AM05", "program": "VASP 6.6.1", "in_general": "The crystal is relaxed with density functional theory in VASP, a plane-wave PAW code, using AM05, a GGA functional, with spin. DFT starts from a learned potential's guess (PET-MAD or PET-OMat) where that lies near the starting structure, and from the starting structure too where the guess goes far. A few collinear magnetic orders are tried wherever a moment survives, and the relaxation keeps the starting symmetry unless such an order lowers it. All this is at 0 K, for perfectly ordered crystals, without zero-point energy, spin–orbit coupling, a Hubbard U or long-range dispersion forces. VASP gives the energies, forces and stresses, and our own optimiser moves the atoms and the cell, with the stress corrected for the finite cutoff.", "caveats": ["Holding 4f in the core can leave false steps in formation energy against La and Lu, which keep it in the valence. We haven't measured them in AM05. A frozen 4f shell overstates the lanthanides' contraction. In our r²SCAN tests against measured cells, insulators' volumes were typically 2% too large with Pr or Nd and 1 to 2% too small with Dy to Tm, against 0.5% too large with Y, La or Lu.", "Our PAW files hold the 4f electrons of Dy in the core, as those of a trivalent ion, so its 4f moments and levels are left out unless a method treats that shell by name."]}, "notes": ["Dy is calculated as trivalent, with its 4f electrons held in the core, so their moment and levels are left out.", "Holding 4f in the core can leave false steps in formation energy against La and Lu, which keep it in the valence. We haven't measured them in AM05. A frozen 4f shell overstates the lanthanides' contraction. In our r²SCAN tests against measured cells, insulators' volumes were typically 2% too large with Pr or Nd and 1 to 2% too small with Dy to Tm, against 0.5% too large with Y, La or Lu."], "values": {"volume_Å3_per_atom": 21.2, "density_g_per_cm3": 5.9, "band_gap_eV": 2.14, "least_direct_gap_eV": 2.2, "magnetic_order_without_4f_moments": "none"}, "structure": {"cell": {"a": 13.358, "b": 13.631, "c": 13.973}, "sites": [["Dy", "8b", 0.1006, 0.1733, 0], ["Dy", "8b", 0.104, 0.1088, 0.4534], ["Dy", "8b", 0.185, 0.1661, 0.7197], ["Dy", "8b", 0.1861, 0.391, 0.4927], ["Ga", "8b", 0.0912, 0.3944, 0.2286], ["Sb", "8b", 0.1128, 0.4157, 0.7641], ["S", "4a", 0, 0, 0.0078], ["S", "4a", 0, 0, 0.6337], ["S", "8b", 0.0128, 0.1969, 0.8214], ["S", "8b", 0.0684, 0.2537, 0.577], ["S", "8b", 0.0827, 0.0942, 0.257], ["S", "8b", 0.0998, 0.4073, 0.9397], ["S", "8b", 0.1911, 0.3005, 0.1325], ["S", "8b", 0.1979, 0.4883, 0.3181], ["S", "8b", 0.2436, 0.2337, 0.387], ["S", "8b", 0.2465, 0.058, 0.0725]], "relaxed_in": "AM05", "starting_structure": "a measured one from the Crystallography Open Database", "before_relaxation": {"space_group": "Aea2", "cell": {"a": 13.476, "b": 13.81, "c": 14.011}, "sites": [["Dy", "8b", 0.1007, 0.1714, 0], ["Dy", "8b", 0.1037, 0.1111, 0.448], ["Dy", "8b", 0.183, 0.1655, 0.717], ["Dy", "8b", 0.1869, 0.3905, 0.4901], ["Ga", "8b", 0.0917, 0.3945, 0.2268], ["Sb", "8b", 0.113, 0.4199, 0.7597], ["S", "4a", 0, 0, 0.0085], ["S", "4a", 0, 0, 0.6344], ["S", "8b", 0.0104, 0.1956, 0.8212], ["S", "8b", 0.0681, 0.2534, 0.5738], ["S", "8b", 0.0818, 0.0944, 0.2499], ["S", "8b", 0.0991, 0.4103, 0.9335], ["S", "8b", 0.1902, 0.301, 0.1311], ["S", "8b", 0.1966, 0.4888, 0.3156], ["S", "8b", 0.2453, 0.2338, 0.3845], ["S", "8b", 0.2485, 0.0574, 0.0693]]}}, "measured": ["Measured at an unlisted temperature: a = 13.476 Å, b = 13.810 Å and c = 14.011 Å (Chen et al., Journal of the American Chemical Society, 2011; COD 4105843). The relaxed volume is 2.4% smaller. In the measured cell, the relaxed fractional coordinates put every atom within 0.07 Å of its measured place."], "notes_on_the_results": {"notes": ["Relaxed Dy₄GaSbS₉: space group Aea2, 60 atoms in the primitive cell, 21.20 Å³ per atom, 5.90 g/cm³", "Neighbours: Dy1 has 7 S (6 at 2.69 to 2.81 and 1 at 3.30 Å) [2 more S at 3.76 to 3.81 Å]. Dy2 has 7 S (6 at 2.67 to 2.76 and 1 at 3.24 Å) [2 more S at 3.58 to 3.64 Å]. Dy3 has 8 S (6 at 2.69 to 2.80 and 2 at 3.30 to 3.56 Å). Dy4 has 7 S at 2.66 to 2.96 Å [1 more S at 3.77 Å]. Ga has 4 S at 2.27 to 2.30 Å [GaS₄ tetrahedron, angles 106 to 113°]. Sb has 4 S at 2.46 to 2.82 Å [SbS₄, all to one side, with angles of 79 to 157°; 1 more S at 3.37 Å]. S1 has 4 Dy (2 at 2.72 and 2 at 2.90 Å). S2 has 2 Ga at 2.30 Å (110° apart) and 4 Dy (2 at 3.24 and 2 at 3.56 Å). S3 has 1 Ga at 2.27 Å and 2 Dy at 2.74 and 2.78 Å. S4 and S9 have 4 Dy at 2.67 to 2.80 Å. S5 has 2 Sb at 2.47 and 2.62 Å and 2 Dy at 2.76 and 3.30 Å. S6 has 1 Sb at 2.46 Å and 4 Dy at 2.74 to 3.30 Å. S7 has 1 Ga at 2.28 Å and 3 Dy (1 at 2.75, 1 at 2.81 and 1 at 2.83 Å). S8 has 1 Ga at 2.29 Å, 2 Dy at 2.78 and 2.79 Å and 1 Sb at 2.82 Å. S10 has 4 Dy (1 at 2.66, 2 at 2.69 and 1 at 2.70 Å). The shortest Dy–Sb distance is 3.59 Å, Ga–Ga 3.77 Å, Dy–Ga 3.78 Å, Sb–Sb 3.79 Å, Dy–Dy 3.93 Å and Ga–Sb 4.00 Å.", "Elemental S couldn't be calculated in AM05, so there is no formation energy.", "Magnetism: no moments survive from a start with parallel spins. Dy's 4f moment is left out, since its 4f electrons are held in the core.", "Band gap (AM05): 2.14 eV, indirect, from a point near k = (0.33, 0, 0) to the zone-boundary point k = (0, 0, 1). The least direct gap is 2.20 eV, at a point near k = (0.22, 0, 0). Here k is in the reciprocal axes of the conventional cell."]}, "run_times": {"this_calculation": ["The learned potential PET-OMat, first guess at the structure, which DFT may not use (60 atoms): 9 s on 4 vCPUs (Intel Xeon).", "VASP, AM05 single point, 2 runs (60 atoms): 11 min (4 k-points, spin-polarised, light settings) and 12 min (3×3×3 k-mesh) on 32 vCPUs (AMD EPYC).", "The learned potential PET-OMat, finite-difference Hessian to precondition DFT's relaxation (60 atoms): 17 s on 4 vCPUs (Intel Xeon).", "VASP, AM05 relaxation (60 atoms, 4 k-points, 4 steps): 14 min on 32 vCPUs (AMD EPYC).", "VASP, AM05 single point with band energies (60 atoms, 8 k-points, bands at 78 k-points): 1.7 h on 32 vCPUs (AMD EPYC).", "Together these used 75 vCPU-hours."]}}